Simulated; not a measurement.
{"fragment": "CO2", "formula": "CO2", "covered_by": "CO*, 6 in the cell, or 5.9 a nm²", "face": "Ru(0001)", "about": "Part of a network of reactions for the thermal atomic layer deposition of Ru on itself. The slab was cut from the crystal at rev-vdW-DF2's lattice (a = 2.711, c = 4.276 Å), and is 6.4 Å thick, with its lowest 50% of atoms held. In rev-vdW-DF2's tests of this slab with Cl, CO and an adatom, a finer k-mesh than the energies' moved an energy of adsorption by up to 0.01 eV (0.5%), a wider cell (where the site was the same) by 0.01 eV (0.6%), and more held layers by 0.07 eV (3.3%), where the percentages are of those energies' mean size.", "method": "Plane-wave PAW DFT in our DFT code. rev-vdW-DF2 made the structures and vibrations, from starts that learned potentials proposed, and r²SCAN+rVV10, optB88-vdW and RPBE are single points on those structures. optB88-vdW is close kin to rev-vdW-DF2, so their agreement shows little. RPBE has no dispersion, so it binds large fragments too weakly, to the slab and to each other. A star marks what is adsorbed. Energies are electronic, with no zero-point energy unless they say so. PET-MAD ran with D3 dispersion. The slab is Ru64, with its lowest 32 atoms held, in a cell of 1.02 nm² by 25 Å, with a dipole correction. Its k-mesh is 2×2 shifted for structures and 3×3 shifted for energies, which are extrapolated from a Gaussian smearing of 0.2 eV. Each energy had a search for lower electronic states. rev-vdW-DF2's also tested for a magnet, and the other methods have spin only where it found one. In a bond or a structure the slab's atoms are marked (s) and the layer's (l), and z is from the slab's highest atom under the layer alone. Atoms count as bonded within 1.22 times the sum of their covalent radii plus 0.1 Å, and hollows of different stacking aren't told apart. Wavenumbers are with the slab held still, so by the reduced mass the stretch of a bond to one of its atoms is too low, by up to about half where that atom is much the lighter. The layer is held still too, so the stretch of a heavy atom's bond to one of its light atoms can be several times too low. The layer's copies are spectators, and whatever the equation names is added to them. Every structure has that same count, which stay whole on the slab but are arranged anew, and its energy is taken against the layer alone, as its own search arranged it, which needn't be the lowest way. What is added can squeeze the spectators into the rest of a small cell, which can cost more than on a wide face at this coverage. Only a metal atom that is added, bare or in a complex, may bond to spectators, and not if one of its ligands is their like. Any other bond to one counts as another species, and so as another step. Whether such a layer would form, or last at a process's temperature, isn't tested here.", "the_layer_alone_in_rev-vdW-DF2": {"copies_by_their_bonds": {"C to 1 Ru": 6}}, "known_errors": ["Against 9 binding energies of H, O and small molecules on Ru, Rh and Ir, derived from measurements, the mean absolute error was 0.33 eV (29% of the mean size) in rev-vdW-DF2, 0.49 (43%) in r²SCAN+rVV10, 0.33 (29%) in optB88-vdW and 0.29 (25%) in RPBE. In rev-vdW-DF2, all of them were too strong. RPBE's error is mostly that of NH₃ and two alkanes, which it binds too weakly or not at all. In rev-vdW-DF2, 7 differences between them of over 0.2 eV (0.61 on average) were 25% off, and 100% had the right sign. So rev-vdW-DF2 missed our pass mark (0.2 eV and 25%, with differences under 50% off and 85% right in sign). Trends between faces are barely tested. No measured case had a halogen, a precursor or a large ligand, or was on Mo or a compound.", "That check is of clean faces. Among spectators only two values were checked, water's binding among O on Ru and CO's barrier to burning among O on Rh (with 0.44 of a layer, against the measured 0.5), and the mean absolute error was 0.18 eV (20% of the mean size) in rev-vdW-DF2, 0.33 (37%) in r²SCAN+rVV10, 0.18 (21%) in optB88-vdW and 0.27 (30%) in RPBE. These are too few for a pass.", "A lower arrangement may exist. A fragment that is no step's reactant has seldom had such a start.", "Of 161 random states and tops on covered faces, a search twice as long from another seed found one lower by over 0.1 eV for 29 (18%), by 1.12 eV at most, and only a higher one for 25. It found one for 1 of the 2 that had none.", "In 14 random cases with no spin in the narrower cells, VASP's r²SCAN+rVV10 gave the saddles' heights over their two ends within 0.008 eV of this program's on average (1.0% of their mean size), and 0.04 eV at worst."], "search": "The learned potential PET-MAD relaxed 72 starts, and then 32 changes to the lowest. Another learned potential relaxed the lowest again. DFT relaxed 5 of the proposed structures.", "reaction": "CO2(g) → CO2*", "its_energy_eV": {"covered": {"rev-vdW-DF2": -0.37, "r²SCAN+rVV10": -0.62, "optB88-vdW": -0.33, "RPBE": 0.73, "range": "1.35 eV, 263% of their mean size (0.29 eV without RPBE)", "signs": "differ, but only by RPBE's"}, "clean": {"rev-vdW-DF2": -0.5, "r²SCAN+rVV10": -0.74, "optB88-vdW": -0.45, "RPBE": 0.37}}, "rise_from_the_clean_face_eV": {"rev-vdW-DF2": 0.13, "r²SCAN+rVV10": 0.13, "optB88-vdW": 0.13, "RPBE": 0.37, "range": "0.24 eV, 126% of their mean size (0.00 eV without RPBE)", "signs": "agree"}, "in_rev-vdW-DF2": {"bonded": "O to 1 Ru (×2); C to 3 Ru", "bonded_on_the_clean_face": "O to 1 Ru (×2); C to 3 Ru", "bonds_to_the_slab_Å": {"O1–Ru(s)": [2.15], "C2–Ru(s)": [2.06, 2.37, 2.37], "O3–Ru(s)": [2.15]}, "own_bonds_Å": {"O1–C2": 1.29, "C2–O3": 1.29}, "bader_charge_e": -0.84, "bader_charges_e": {"O1": -1.02, "C2": 1.2, "O3": -1.02}, "work_function_eV": {"the_layer_alone": 6.17, "with_it": 6.32}, "wavenumbers_cm-1": "124 176 194 269 324 446 683 1095 1323", "to_the_nearest_spectators_Å": ["O3–C(l) 2.89", "O1–C(l) 2.89", "O1–C(l) 3.30"], "structure_Å": "O1 0.00 0.00 1.94; C2 -0.20 -1.20 1.51; O3 -1.14 -1.97 1.94; Ru(s) -0.40 0.52 -0.10; Ru(s) -1.79 -1.89 -0.10; Ru(s) 0.93 -1.85 -0.09; C(l) -3.27 -3.92 1.85; C(l) 0.59 2.83 1.85; C(l) -3.25 0.57 1.87"}, "run_times": ["a search for a fragment's layers with the learned potential PET-MAD (104 atoms): 2,716 s on 16 vCPUs (AMD EPYC).", "anneals by molecular dynamics, and relaxations with a learned potential, and not DFT (76 atoms): 101 s on one shared H100.", "relaxations with a learned potential, and not DFT, 2 runs (76 to 79 atoms): 2 to 3 s each on one shared H100.", "rev-vdW-DF2 relaxation of a slab in our DFT code, 9 runs (76 to 79 atoms): 64 to 413 s each on 16 vCPUs (AMD EPYC, Intel Xeon).", "rev-vdW-DF2 single point on a slab in our DFT code, with a search for lower electronic states, 5 runs (76 to 79 atoms): 53 to 354 s each on 16 vCPUs (AMD EPYC).", "a search for a fragment's poses with the learned potential PET-MAD (67 atoms): 136 s on 16 vCPUs (AMD EPYC).", "a search for a fragment's poses among spectators with the learned potential PET-MAD (79 atoms): 363 s on 16 vCPUs (Intel Xeon).", "r²SCAN+rVV10 single point on a slab in our DFT code, with a search for lower electronic states, 2 runs (76 to 79 atoms): 164 to 212 s each on 16 vCPUs (AMD EPYC).", "optB88-vdW single point on a slab in our DFT code, with a search for lower electronic states, 2 runs (76 to 79 atoms): 53 to 110 s each on 16 vCPUs (AMD EPYC, Intel Xeon).", "RPBE single point on a slab in our DFT code, with a search for lower electronic states, 2 runs (76 to 79 atoms): 105 to 121 s each on 16 vCPUs (Intel Xeon).", "rev-vdW-DF2 force constants of an adsorbate by finite differences in our DFT code (79 atoms): 465 s on 16 vCPUs (AMD EPYC)."]}